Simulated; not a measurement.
{"formula": "Li6CuO4", "space_group": "P4_2/nmc", "property": "band gap", "method": {"name": "HSE06, without phonons or spin–orbit coupling", "program": "dft", "known_error": "In our tests on nine magnetic oxides of copper, HSE06's gap was always wider than the measured one, by 1.4 eV on average."}, "notes": ["HSE06's band edges were sought on its k-mesh, at points where the ground state's bands lie at or near their edges, and where its own levels pointed to a narrower gap. So a place that symmetry doesn't fix is usually taken from those bands, and is only rough.", "Excitations within a partly filled d shell can absorb light far below this gap.", "Coordinates of k are in the reciprocal axes of the conventional cell.", "The remaining notes are on the crystal's structure and ground state.", "r²SCAN can choose the wrong magnetic order, or give one to a crystal that really has none."], "caution": "The crystal's structure or ground state is in some doubt; see the notes after the results.", "structure": {"origin_choice": 2, "cell": {"a": 6.543, "c": 4.522}, "sites": [["Li", "4d", 0.25, 0.25, 0.1861], ["Li", "8f", 0.5318, 0.4682, 0.25], ["Cu", "2a", 0.75, 0.25, 0.75], ["O", "8g", 0.25, 0.0172, 0.447]], "relaxed_in": "r²SCAN", "starting_structure": "a calculated one from the Materials Project"}, "values": {"band_gap_eV": 3.27, "gap_type": "direct", "valence_top_at": "near k = (0.2, 0, 0)", "conduction_bottom_at": "near k = (0.2, 0, 0)", "least_direct_gap_eV": 3.27, "sizes_of_the_largest_moments_within_atomic_spheres_μB": {"Cu": 0.73}}, "ground_state": {"method": "r²SCAN", "program": "dft", "energy_above_hull_meV_per_atom": 55, "band_gap_eV": 0.94, "magnetic_order": "ferromagnetic", "kind_of_order_is_decided_in_this_method": false}, "notes_on_the_results": {"notes": ["Both edges belong to the minority spin.", "The valence bands are as high at a point near k = (0, 0, 0.13), to within 0.01 eV.", "The conduction bands are as low at a point near k = (0.44, 0, 0), to within 0.01 eV.", "The remaining notes are on the crystal's structure and ground state.", "The magnetic order is undecided, since the lowest states are too close to rank with confidence.", "The gap depends on the order: in r²SCAN and on the same k-points, another state, with opposed spins and no net moment, has a gap that is 0.09 eV wider."]}, "run_times": {"this_property": ["HSE06 single point with band energies (22 atoms, 54 k-points, bands at 9 k-points, spin-polarised): 30 s on 16 vCPUs (Intel Xeon)."]}}